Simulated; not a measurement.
{"formula": "CsOH", "space_group": "Cmc2_1", "property": "relaxed structure and ground state", "method": {"name": "rVV10", "program": "VASP 6.6.1", "in_general": "The crystal is relaxed with density functional theory in VASP, a plane-wave PAW code, using rVV10, a nonlocal van der Waals functional, with spin. DFT starts from a learned potential's guess (PET-MAD or PET-OMat) where that lies near the starting structure, and from the starting structure too where the guess goes far. A few collinear magnetic orders are tried wherever a moment survives, and the relaxation keeps the starting symmetry unless such an order lowers it. All this is at 0 K, for perfectly ordered crystals, without zero-point energy, spin–orbit coupling or a Hubbard U. VASP gives the energies, forces and stresses, and our own optimiser moves the atoms and the cell, with the stress corrected for the finite cutoff.", "caveats": ["At room temperature it is in Cmcm, with each H in one of two places at random. This is an ordered model of it."]}, "values": {"volume_Å3_per_atom": 18.4, "density_g_per_cm3": 4.51, "formation_energy_eV_per_atom": -1.432, "band_gap_eV": 3.61, "least_direct_gap_eV": 3.61, "magnetic_order": "none"}, "structure": {"cell": {"a": 4.352, "b": 11.421, "c": 4.443}, "sites": [["Cs", "4a", 0, 0.1399, 0], ["O", "4a", 0, 0.4063, 0.0296], ["H", "4a", 0, 0.4666, 0.8718]], "relaxed_in": "rVV10", "starting_structure": "a calculated one from the Materials Project", "before_relaxation": {"space_group": "Cmc2_1", "cell": {"a": 4.322, "b": 11.383, "c": 4.504}, "sites": [["Cs", "4a", 0, 0.1384, 0], ["O", "4a", 0, 0.4083, 0.0287], ["H", "4a", 0, 0.467, 0.8709]]}}, "notes_on_the_results": {"notes": ["Relaxed CsOH: space group Cmc2_1, 6 atoms in the primitive cell, 18.40 Å³ per atom, 4.51 g/cm³", "Neighbours: Cs has 7 O at 3.05 to 3.45 Å. O has 1 H at 0.98 Å and 7 Cs at 3.05 to 3.45 Å. H has 1 O at 0.98 Å, and faces 1 O at 2.10 Å (O–H···O 179°). The shortest Cs–Cs distance is 3.89 Å.", "The strongest bonds, judged by their lengths, form a three-dimensional network, which would be layers without the Cs–O bonds of 3.45 Å or more.", "Formation energy: −1.432 eV per atom, from bcc Cs (space group Im-3m), O₂ molecules and H₂ molecules.", "Magnetism: no moments survive from a start with parallel spins.", "Band gap (rVV10): 3.61 eV, direct, at Γ."]}, "run_times": {"this_calculation": ["VASP, rVV10 single point, 2 runs (6 atoms): 38 s (48 k-points, spin-polarised, light settings) and 41 s (200 k-points) on 16 vCPUs.", "The learned potential PET-OMat, finite-difference Hessian to precondition DFT's relaxation (6 atoms): 8 s on 4 vCPUs (AMD EPYC).", "VASP, rVV10 relaxation (6 atoms, 48 k-points, 4 steps): 53 s on 16 vCPUs (AMD EPYC).", "VASP, rVV10 single point with band energies (6 atoms, 96 k-points, bands at 118 k-points): 47 s on 16 vCPUs (Intel Xeon).", "Together these used 48 vCPU-minutes."]}}